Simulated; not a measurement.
{"formula": "YMoN3", "space_group": "C2/c", "property": "Bader charges", "method": {"name": "r²SCAN, with Bader's analysis of the density", "program": "our DFT code", "known_error": "In our tests on over 100 crystals, our DFT code's and VASP's mean charges of an element differed by 0.01 e in the median, and by about 0.3 e at most, in perchlorates, where our DFT code's match a calculation with all the electrons."}, "notes": ["Sites are numbered by element in the order of the structure's list, and are given only where an element's atoms differ by 0.05 e or more.", "A Bader charge is not an oxidation state: in a salt it's usually smaller, and in an alloy it also counts how the atoms share the space.", "Our own script averages the atoms' charges, and gives any maximum of the density on a bond between two like atoms of a non-metal or metalloid to those atoms.", "The remaining notes are on the crystal's structure and ground state.", "The gap in r²SCAN is typically 20 to 30% too narrow, by our tests."], "structure": {"cell": {"a": 10.925, "b": 9.395, "c": 6.199, "beta": 110.72}, "sites": [["Y", "4e", 0, 0.0871, 0.25], ["Y", "4e", 0, 0.698, 0.25], ["Mo", "8f", 0.2097, 0.4078, 0.2359], ["N", "8f", 0.1107, 0.1117, 0.6523], ["N", "8f", 0.1344, 0.2414, 0.1515], ["N", "8f", 0.1417, 0.495, 0.4532]], "relaxed_in": "r²SCAN", "starting_structure": "a calculated one from the Materials Project"}, "values": {"mean_charges_e": {"Y": 2.14, "Mo": 2.25, "N": -1.46}, "charges_of_unlike_sites_e": {"N1": -1.58, "N2": -1.36, "N3": -1.45}, "mean_basin_volumes_Å3": {"Y": 13.4, "Mo": 11.8, "N": 16.4}}, "ground_state": {"method": "r²SCAN", "program": "our DFT code", "energy_above_hull_meV_per_atom": 0, "magnetic_order": "none"}, "run_times": {"this_property": ["Our DFT code, r²SCAN single point with Bader charges (20 atoms, 120 k-points): 9 s on 16 vCPUs (AMD EPYC)."]}}